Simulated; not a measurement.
{"formula": "Ba7RhAu4", "space_group": "Cm", "property": "orbital make-up of the electronic states", "method": {"name": "r²SCAN, with Löwdin's projections of the states", "program": "our DFT code", "known_error": "In our tests on 61 crystals, our DFT code and VASP agreed within 0.05 eV on a centre and 1 point on a share nine times in ten, but another choice of orbitals often changes a share by 10 to 60% of itself, and typically moves a centre by 0.1 eV, or by 0.3 for an early metal's d and 0.7 for a metal's p."}, "notes": ["Our DFT code projects the states on free atoms' orbitals, made orthogonal by Löwdin's method, and our own script averages over energy, so counts and shares are approximate.", "A shell's centre is the mean energy of the middle 80% of its filled states, over all its element's atoms, and its marks are the means around their 10% and 90% points. Its count includes its share of the bonds, so a formally empty shell has one too.", "Energies are from the Fermi level, and states are counted down to −12 eV, or −17 for Ba 5p. A shell may have gaps between its marks, so its centre is a mean and needn't be a level. Weight in a distant band can pull a mark far out, and the centre too.", "Densities of states are of both spins, and are converged to about 5%, except beside narrow peaks and in dips. Those at the Fermi level are averaged over about 0.1 eV, so beside a steep edge they take in its tail.", "The rest of the states lies in shells that aren't named, such as most elements' outer s, or in no orbital, as between the atoms. Most metals' empty p shells aren't projected on, so their neighbours' counts and shares take in part of that weight.", "The empty d shell of Ba is projected on for the shares, and not for the counts.", "The d shell of Ba is wide enough to take in part of the neighbours' states, so its weight at the Fermi level can be too high.", "These states are calculated without spin–orbit coupling, which would split Au 5d and Ba 5p."], "structure": {"cell": {"a": 15.367, "b": 4.568, "c": 13.832, "beta": 105.69}, "sites": [["Ba", "2a", 0, 0, 0], ["Ba", "2a", 0.068, 0, 0.5524], ["Ba", "2a", 0.2818, 0, 0.4036], ["Ba", "2a", 0.3794, 0, 0.7225], ["Ba", "2a", 0.5359, 0, 0.2629], ["Ba", "2a", 0.6895, 0, 0.8206], ["Ba", "2a", 0.7537, 0, 0.1298], ["Rh", "2a", 0.1388, 0, 0.1966], ["Au", "2a", 0.0348, 0, 0.7753], ["Au", "2a", 0.3346, 0, 0.9604], ["Au", "2a", 0.7294, 0, 0.5828], ["Au", "2a", 0.9113, 0, 0.3418]], "relaxed_in": "r²SCAN", "starting_structure": "a calculated one from the Alexandria database"}, "values": {"filled_shells": {"Ba 5p": {"electrons_per_atom": 6.0, "centre_eV": -14.24, "lower_mark_eV": -14.6, "upper_mark_eV": -13.9}, "Rh 4d": {"electrons_per_atom": 9.1, "centre_eV": -1.65, "lower_mark_eV": -1.9, "upper_mark_eV": -1.4}, "Au 5d": {"electrons_per_atom": 9.9, "centre_eV": -4.68, "lower_mark_eV": -5.0, "upper_mark_eV": -4.5}}, "states_at_the_fermi_level_per_eV_per_atom": 0.68, "mean_states_per_eV_per_atom_in_ranges_from_the_fermi_level": {"−1.5 to 0 eV": 0.57, "−0.3 to 0 eV": 0.59, "0 to 0.3 eV": 0.66, "0 to 1.5 eV": 1.11}, "shares_at_the_fermi_level_percent": {"Ba 5d": 63, "Rh 4d": 1, "Au 5d": 1, "the rest": 34}, "states_at_the_fermi_level_per_eV_per_atom_of_its_element": {"Ba 5d": 0.73, "Rh 4d": 0.11, "Au 5d": 0.021}}, "ground_state": {"method": "r²SCAN", "program": "our DFT code", "energy_above_hull_meV_per_atom": 30, "magnetic_order": "none"}, "repeats": [{"of": "the analysis of the shells", "report": ["Our own script projected VASP's r²SCAN states of our DFT code's structure on free atoms' orbitals, made orthogonal by Löwdin's method, so counts and shares are approximate.", "Filled states per atom, of the shells that this analysis covers, with their centre, and in brackets their mean energies around the 10% and the 90% mark: Ba 5p, 6.0 electrons at −14.24 eV (−14.59 to −13.88); Rh 4d, 9.1 electrons at −1.65 eV (−1.91 to −1.37); Au 5d, 9.9 electrons at −4.71 eV (−4.99 to −4.51).", "Energies are from the Fermi level, and states are counted down to −12 eV, or −17 for Ba 5p. A shell may have gaps between its marks, and a little weight in a distant band can pull either one far out."]}, {"of": "the analysis of the Fermi level", "report": ["Our own script projected VASP's r²SCAN states of our DFT code's structure on free atoms' orbitals, made orthogonal by Löwdin's method, so counts and shares are approximate.", "States at the Fermi level, per eV and per atom of each element: Ba 5d 0.733, Rh 4d 0.115 and Au 5d 0.021. So the states there are 63% Ba 5d, 1% Rh 4d, 1% Au 5d and 34% in other orbitals. The d shell of Ba is wide enough to take in part of its neighbours' states, so its share can be too high.", "All the states, of both spins, per eV and atom: 0.678 at the Fermi level. Below it they average 0.597 over 0.3 eV and 0.564 over 1.5 eV, and above it 0.659 and 1.106.", "Within 1.5 eV of the Fermi level, and averaged over about 0.1 eV, that density is highest (1.58) at the upper end of that range. It is lowest (0.27) at −1.05 eV."]}], "notes_on_the_results": {"notes": ["Within 1.5 eV of the Fermi level the density of states, per eV and atom and averaged over about 0.1 eV, is highest (1.57) at the upper end of that range. Within 1.5 eV of the Fermi level it is lowest (0.27) at −1.05 eV."]}, "run_times": {"this_property": ["Our DFT code, r²SCAN single point with density of states, 2 runs (12 atoms, 192 k-points, 1,125-point k-mesh for the density of states): 2.4 to 3.0 min each on 16 vCPUs (AMD EPYC).", "Of these, the runs added for the analysis of the shells (methods run: r²SCAN) used 48 vCPU-minutes.", "Of these, the runs added for the analysis of the Fermi level (methods run: r²SCAN) used 39 vCPU-minutes.", "A calculation may also rest on runs that weren't added for it."]}}